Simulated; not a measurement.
{"material": "P4₂/n Ag₄SiO₄(111) on P-1 HfZrO₄(101) [baddeleyite (-101)]", "family": "junctions of semiconductors and insulators", "design": {"substrate": "HfZrO4", "film": "Ag4SiO4", "fit": 1}, "method": "One abrupt interface between two stoichiometric slabs in vacuum, at 0 K, with the film strained to the substrate. Indices are on the axes of each space group's standard setting. Each crystal was relaxed beforehand in r²SCAN+rVV10 in VASP. The learned potential PET-MAD ranked its faces and endings, and with D3 chose the arrangement, and but for magnetic metals and some other magnets set the film's thinning and inner displacements and each slab's far face, which DFT holds as they are. r²SCAN+rVV10 in our DFT code (PAW, 480 eV, dipole correction) relaxed up to 6 Å on each side of the interface, and the same atoms of each slab alone, for up to three pairs of endings. The values are those of the pair with the highest work of separation less the cost of its two cuts, which is the potential's less what the bare slabs gain in DFT. Band edges are those of the unstrained bulk crystals in HSE06, plus any spin–orbit shift from r²SCAN in VASP, lined up by the atoms' potentials in each slab's middle, and followed to the interface along any field there.", "check_against_measurements": {"summary": "The valence offsets were compared with published measurements on 103 pairs, whatever face was measured, and the conduction offsets on 40, many of them derived from measured gaps. They were 0.91 and 0.93 eV off (root mean square). Half of the valence offsets were within 0.38 eV, but 19 missed by over 1 eV, and the worst by 3.9 eV. Sorted afterwards, those with a face that is said to be made neutral by a partly filled plane, or with a warning of a field, did no better than predicting no change, and those with a gap of over 6 eV were about 1.2 eV off. The work and the dipole are unchecked. About a fifth of the library was added after this comparison: most of its magnets, ordered alloys and semimetals, every crystal of over 24 atoms, and those with Pr, Nd or a noble gas.", "properties": {"valence offset": {"bar": "missed, with a mean error in a change of 0.92 eV, against a bar of 0.35 and 1.76 for predicting no change", "least_change_taken_as_resolved": "0.95 eV"}, "conduction offset": {"bar": "missed, with a mean error in a change of 0.70 eV, against a bar of 0.35 and 1.42 for predicting no change", "least_change_taken_as_resolved": "0.95 eV"}}}, "warnings": ["Under this face, HfZrO₄'s ordered cell has planes with unlike shares of Hf and Zr, where a random alloy's are alike. So its bare levels and the values belong to this ordering and ending, and needn't be the alloy's.", "HfZrO₄ is a small ordered cell, which stands for a crystal whose mixed atoms are usually disordered. Its gap and band edges may differ from a random one's by a few tenths of an eV.", "Nothing tests how far the two crystals would react in time, or whether this interface could be grown. Other faces, endings or oxygen contents can give very different values."], "caution": "Some of these results are doubtful; see the notes after them.", "substrate": {"formula": "HfZrO4", "space_group": "P-1", "lattice_lengths_A": [5.118, 5.194, 5.295], "face": "(101)", "cells_in_the_ending": 1, "outer_planes_before_relaxing": "O, HfO at 0.7 Å, HfO at 1.1 Å, O₂ at 1.9 Å (the cut goes through a plane of O₂, and leaves it partly filled, with O)", "on_the_relaxed_bare_face": "each element's outermost atom lies at a depth of 0.0 Å for O, 1.0 Å for Hf and 2.6 Å for Zr", "hse06_gap_eV": 5.37, "r2scan_rvv10_gap_without_spin_orbit_coupling_eV": 4.29, "spin_orbit_coupling_included": true, "bare_ionisation_energy_eV": 7.6, "bare_electron_affinity_eV": 2.23}, "film": {"formula": "Ag4SiO4", "space_group": "P4_2/n", "lattice_lengths_A": [7.396, 7.396, 4.676], "face": "(111)", "cells_in_the_ending": 1, "outer_planes_before_relaxing": "O, AgO at 0.6 Å, AgSiO at 1.0 Å, AgO at 1.4 Å", "on_the_relaxed_bare_face": "each element's outermost atom lies at a depth of 0.0 Å for O, 0.5 Å for Ag and 0.9 Å for Si", "note": "The lattice lengths are the unstrained crystal's, and the bare levels the strained film's.", "hse06_gap_eV": 1.8, "r2scan_rvv10_gap_without_spin_orbit_coupling_eV": 0.93, "spin_orbit_coupling_included": true, "bare_ionisation_energy_eV": 6.56, "bare_electron_affinity_eV": 4.76}, "fit": "1 cell of Ag₄SiO₄(111) on 2 of HfZrO₄(101), with [01-1] along [11-1], in 70.0 Å² and 246 atoms; the film is strained by −0.7% and −4.0% in the plane and +3.2% along its normal", "values": {"valence_offset_eV": 0.83, "conduction_offset_eV": -2.74, "work_of_separation_J_per_m2": 1.41, "shortest_distance_across_A": 2.02, "interface_dipole_eV": -0.21, "alignment": "straddling (type I), with the lower conduction edge in Ag₄SiO₄ and the higher valence edge in Ag₄SiO₄"}, "standard_errors": {}, "definitions": {"valence_offset_eV": "The film's valence edge less the substrate's.", "conduction_offset_eV": "The film's conduction edge less the substrate's.", "work_of_separation_J_per_m2": "The energy to part the interface into two relaxed slabs, with the film still strained.", "shortest_distance_across_A": "The shortest distance between an atom of the substrate and one of the film.", "interface_dipole_eV": "How far joining raises the film's levels against the substrate's, from where a common vacuum level puts them."}, "search": ["the learned potential PET-MAD, with D3's dispersion, relaxed 64 placings of 2 pairs of endings, and has a work of separation of 1.41 J/m² for this one", "HfZrO₄ ends, before relaxing and in one cell of its face, in O, HfO at 0.7 Å, HfO at 1.1 Å, O₂ at 1.9 Å (the cut goes through a plane of O₂, and leaves it partly filled, with O)", "Ag₄SiO₄ ends, before relaxing and in one cell of its face, in O, AgO at 0.6 Å, AgSiO at 1.0 Å, AgO at 1.4 Å", "HfZrO₄'s indices are on its ordered cell's axes, and its (101) is the (-101) face of its parent baddeleyite"], "other_endings": ["in the same DFT with HfZrO₄ ending in O, ZrO at 0.7 Å, ZrO at 1.1 Å, O₂ at 1.9 Å (the cut goes through a plane of O₂, and leaves it partly filled, with O), which ranks 0.10 J/m² behind: valence offset +0.68 eV, conduction offset −2.89 eV, dipole −0.23 eV and work of separation 1.31 J/m², with a bare ionisation energy of 7.47 eV for HfZrO₄ and Ag–O nearest across (its joined cell's furthest atom, of O, moved 1.27 Å; less sure, for a rearranged joined cell)"], "bonding": "shortest distance across 2.02 Å (Ag–O, the film's atom first); contacts within 1.17 times their covalent radii and 0.7 Å of both atoms' shortest: Ag–O 5.7 per nm² at 2.02–2.41 Å, O–Hf 4.3 per nm² at 2.12–2.18 Å", "structure": {"cell_A": [[-5.193, 6.738, 0.0], [-5.195, -6.738, 0.0], [0.0, 0.0, 60.48]], "symbols": "O Zr O O Zr O O Hf O O Hf O O Zr O O Zr O O Hf O O Hf O O Zr O O Zr O O Hf O O Hf O O Zr O O Zr O O Hf O O Hf O O Zr O O Zr O O Hf O O Hf O O Zr O O Zr O O Hf O O Hf O O Zr O O Zr O O Hf O O Hf O O Zr O O Zr O O Hf O O Hf O O Zr O O Zr O O Hf O O Hf O O Zr O O Zr O O Hf O O Hf O O Ag O O Ag Si O Ag Ag Ag Ag O Si Ag O O Ag O O Ag O O Ag Si O Ag Ag Ag Ag O Si Ag O O Ag O O Ag O O Ag Si O Ag Ag Ag Ag O Si Ag O O Ag O O Ag O O Ag Si O Ag Ag Ag Ag O Si Ag O O Ag O O Ag O O Ag Si O Ag Ag Ag Ag O Si Ag O O Ag O O Ag O O Ag Si O Ag Ag Ag Ag O Si Ag O O Ag O O Ag O O Ag Si O Ag Ag Ag Ag O Si Ag O O Ag O", "substrate_atoms": 120, "positions_from_the_learned_potential_A": [[-5.54, -5.88, 7.45], [-5.31, -0.94, 8.39], [-6.37, -2.9, 8.37], [-3.9, 4.19, 8.58], [-5.04, 2.32, 8.77], [-4.18, 0.34, 9.43], [-6.83, -0.72, 9.62], [-7.58, -2.7, 10.07], [-6.47, -4.7, 10.27], [-3.78, 2.52, 10.6], [-2.75, 0.57, 10.82], [-8.6, -1.39, 11.34], [-6.03, -2.52, 11.54], [-5.36, -4.42, 12.2], [-1.21, 0.32, 12.35], [-3.87, 0.79, 12.6], [-4.93, 5.52, 12.7], [-4.28, 3.59, 13.38], [-6.88, -4.25, 13.57], [-2.34, 0.53, 14.18], [-6.5, -1.45, 14.33], [-8.99, -0.96, 14.58], [-7.96, -2.95, 14.73], [-3.41, 1.84, 15.34], [-0.83, 0.73, 15.53], [-5.37, -1.22, 16.18], [-6.43, -3.2, 16.32], [-3.88, 4.02, 16.56], [-4.94, 2.03, 16.7], [-4.29, 0.09, 17.34], [-6.9, -1.02, 17.54], [-7.55, -2.97, 18.15], [-6.51, -4.96, 18.29], [-3.81, 2.27, 18.55], [-2.78, 0.28, 18.7], [-8.62, -1.67, 19.31], [-6.03, -2.78, 19.5], [-5.39, -4.72, 20.15], [-1.25, 0.03, 20.28], [-3.9, 0.51, 20.53], [-4.95, 5.27, 20.67], [-4.3, 3.32, 21.31], [-1.72, 2.21, 21.5], [-2.38, 0.27, 22.13], [-6.51, -1.72, 22.29], [-9.0, -1.25, 22.49], [-2.8, 3.5, 22.69], [-3.49, 1.58, 23.26], [-0.89, 0.42, 23.5], [-5.41, -1.48, 24.16], [-6.47, -3.41, 24.33], [-3.87, 3.77, 24.54], [-4.95, 1.78, 24.77], [-9.32, -0.16, 25.11], [-6.6, -1.32, 25.84], [-7.62, -3.23, 26.23], [-1.27, 1.39, 26.15], [-3.74, 1.97, 26.39], [-2.73, 0.05, 26.57], [-8.67, -1.8, 27.13], [-5.54, 0.86, 7.45], [-5.31, 5.8, 8.39], [-6.37, 3.84, 8.37], [-3.9, -2.55, 8.58], [-5.04, -4.41, 8.77], [-9.37, 0.34, 9.43], [-1.63, -0.72, 9.62], [-2.38, -2.7, 10.07], [-6.47, 2.04, 10.27], [-3.79, -4.22, 10.6], [-7.94, 0.57, 10.82], [-3.41, -1.39, 11.34], [-6.02, 4.21, 11.54], [-5.36, 2.32, 12.2], [-6.4, 0.32, 12.35], [-9.06, 0.79, 12.6], [-4.93, -1.22, 12.7], [-4.28, -3.14, 13.38], [-6.88, 2.49, 13.57], [-7.53, 0.53, 14.18], [-1.31, -1.45, 14.33], [-3.8, -0.96, 14.58], [-2.76, -2.95, 14.73], [-8.61, 1.84, 15.34], [-6.02, 0.73, 15.53], [-5.37, 5.52, 16.18], [-6.43, 3.54, 16.32], [-3.88, -2.72, 16.56], [-4.94, -4.7, 16.7], [-9.48, 0.09, 17.34], [-1.7, -1.02, 17.54], [-2.35, -2.97, 18.15], [-6.51, 1.78, 18.29], [-3.81, -4.47, 18.55], [-7.97, 0.28, 18.7], [-3.43, -1.67, 19.31], [-6.03, 3.96, 19.5], [-5.39, 2.02, 20.15], [-6.44, 0.03, 20.28], [-9.09, 0.51, 20.53], [-4.95, -1.47, 20.67], [-4.3, -3.42, 21.31], [-6.91, 2.21, 21.5], [-7.56, 0.28, 22.15], [-6.51, 5.02, 22.26], [-3.83, -1.24, 22.51], [-2.79, -3.21, 22.65], [-8.68, 1.61, 23.22], [-6.14, 0.42, 23.63], [-5.37, 5.25, 24.11], [-6.43, 3.28, 24.22], [-3.86, -2.96, 24.52], [-5.0, -4.97, 24.66], [-4.17, -0.22, 25.23], [-1.49, -1.36, 25.65], [-7.61, 3.43, 26.01], [-6.52, 1.68, 26.31], [-3.83, -4.73, 26.37], [-7.98, 0.06, 26.56], [-3.05, -1.99, 27.45], [-4.59, 1.88, 53.03], [-6.2, 2.95, 52.53], [-2.01, 1.38, 52.56], [-8.08, -2.82, 52.42], [-2.21, -0.65, 52.22], [-3.3, 2.36, 52.18], [-2.65, -2.67, 51.97], [-4.6, 5.3, 51.9], [-6.34, -2.26, 51.35], [-5.52, -5.08, 51.36], [-6.95, 0.89, 50.76], [-3.6, 2.11, 50.55], [-3.26, -2.96, 50.47], [-4.28, 0.12, 50.23], [-3.78, -4.52, 50.4], [-4.53, -1.98, 50.21], [-5.36, 3.0, 49.69], [-4.38, 5.28, 49.65], [-7.28, 3.99, 49.34], [-0.93, -0.45, 49.08], [-7.12, -2.28, 48.95], [-7.78, 0.26, 48.75], [-2.08, 2.39, 48.63], [-8.34, -1.26, 48.61], [-2.67, 0.38, 48.28], [-4.33, -4.87, 48.24], [-6.08, 0.87, 47.68], [-5.42, -2.04, 47.72], [-7.22, 3.67, 47.2], [-8.84, -1.58, 47.09], [-3.19, 0.11, 46.75], [-4.26, 3.18, 46.71], [-3.77, -1.4, 46.61], [-4.41, 1.13, 46.39], [-5.41, 5.94, 46.19], [-4.37, -5.25, 46.08], [-1.96, 0.33, 45.7], [-6.12, -4.13, 45.57], [-7.12, 0.69, 45.39], [-7.77, 3.23, 45.15], [-7.28, -1.36, 45.06], [-8.34, 1.71, 45.02], [-2.69, 3.39, 44.69], [-4.32, -1.85, 44.57], [-6.06, 3.86, 44.1], [-5.46, 0.94, 44.07], [-2.02, -0.07, 43.6], [-8.84, 1.42, 43.49], [-3.19, 3.11, 43.16], [-9.46, -0.56, 43.12], [-3.77, 1.59, 43.01], [-4.41, 4.13, 42.79], [-5.41, -4.54, 42.59], [-4.37, -2.25, 42.48], [-7.16, -3.42, 42.1], [-6.12, -1.14, 41.98], [-7.12, 3.68, 41.79], [-2.57, -0.52, 41.55], [-7.28, 1.63, 41.46], [-3.15, -2.04, 41.42], [-7.88, -0.35, 41.09], [-4.32, 1.15, 40.97], [-0.87, 0.12, 40.51], [-5.46, 3.93, 40.47], [-7.22, -3.82, 40.0], [-3.65, -2.33, 39.89], [-8.38, -0.64, 39.56], [-4.26, -4.31, 39.52], [-3.77, 4.58, 39.42], [-9.6, 0.38, 39.19], [-5.41, -1.55, 39.0], [-4.37, 0.74, 38.88], [-7.15, -0.42, 38.51], [-6.12, 1.86, 38.38], [-1.93, -0.06, 38.19], [-2.57, 2.48, 37.96], [-2.09, -2.11, 37.86], [-3.15, 0.96, 37.82], [-7.88, 2.64, 37.49], [-4.32, 4.14, 37.38], [-6.06, -3.63, 36.91], [-0.27, 0.19, 36.87], [-7.22, -0.82, 36.4], [-3.65, 0.67, 36.3], [-8.38, 2.36, 35.96], [-4.26, -1.31, 35.92], [-8.96, 0.84, 35.82], [-4.41, -3.36, 35.59], [-5.41, 1.45, 35.4], [-4.37, 3.73, 35.28], [-7.15, 2.57, 34.91], [-6.12, 4.85, 34.78], [-7.12, -3.8, 34.59], [-7.77, -1.27, 34.36], [-2.09, 0.88, 34.27], [-3.15, 3.95, 34.23], [-2.69, -1.1, 33.89], [-9.51, 0.4, 33.78], [-6.13, -0.66, 33.2], [-5.41, -3.58, 33.34], [-7.26, 2.07, 32.82], [-3.64, 3.68, 32.7], [-3.21, -1.41, 32.39], [-4.2, 1.67, 32.29], [-3.72, -2.95, 32.29], [-4.43, -0.4, 31.99], [-5.44, 4.47, 31.95], [-9.24, -0.39, 31.04], [-1.98, -1.23, 31.33], [-5.74, -5.89, 31.12], [-6.76, -0.7, 30.14], [-7.75, 1.75, 30.73], [-7.01, -2.58, 31.15], [-8.06, 0.25, 30.12], [-2.22, 2.01, 30.72], [-4.49, -3.51, 30.27], [-5.97, 2.41, 29.95], [-4.85, -0.22, 29.36], [-2.41, -1.85, 29.38], [-8.53, 0.51, 28.56], [-2.79, 2.17, 29.19], [-4.86, 5.11, 28.84], [-2.97, 0.63, 28.59], [-4.16, 3.0, 29.3], [-5.22, -5.1, 28.24], [-6.95, -3.73, 28.23]], "relaxed_positions_A": [[-5.54, -5.88, 7.45], [-5.31, -0.94, 8.39], [-6.37, -2.9, 8.37], [-3.9, 4.19, 8.58], [-5.04, 2.32, 8.77], [-4.18, 0.34, 9.43], [-6.83, -0.72, 9.62], [-7.58, -2.7, 10.07], [-6.47, -4.7, 10.27], [-3.78, 2.52, 10.6], [-2.75, 0.57, 10.82], [-8.6, -1.39, 11.34], [-6.03, -2.52, 11.54], [-5.36, -4.42, 12.2], [-1.21, 0.32, 12.35], [-3.87, 0.79, 12.6], [-4.93, 5.52, 12.7], [-4.28, 3.59, 13.38], [-6.88, -4.25, 13.57], [-2.34, 0.53, 14.18], [-6.5, -1.45, 14.33], [-8.99, -0.96, 14.58], [-7.96, -2.95, 14.73], [-3.41, 1.84, 15.34], [-0.83, 0.73, 15.53], [-5.37, -1.22, 16.18], [-6.43, -3.2, 16.32], [-3.88, 4.02, 16.56], [-4.94, 2.03, 16.7], [-4.29, 0.09, 17.34], [-6.9, -1.02, 17.54], [-7.55, -2.97, 18.15], [-6.51, -4.96, 18.29], [-3.81, 2.27, 18.55], [-2.78, 0.28, 18.7], [-8.62, -1.67, 19.31], [-6.03, -2.78, 19.5], [-5.39, -4.72, 20.15], [-1.25, 0.03, 20.28], [-3.9, 0.51, 20.53], [-4.95, 5.27, 20.67], [-4.3, 3.32, 21.31], [-1.72, 2.21, 21.5], [-2.38, 0.27, 22.13], [-6.51, -1.72, 22.29], [-9.01, -1.24, 22.5], [-2.8, 3.5, 22.67], [-3.49, 1.58, 23.26], [-0.9, 0.42, 23.52], [-5.41, -1.48, 24.14], [-6.45, -3.42, 24.31], [-3.87, 3.77, 24.53], [-4.96, 1.77, 24.74], [-9.32, -0.17, 25.13], [-6.6, -1.32, 25.81], [-7.6, -3.25, 26.17], [-1.28, 1.39, 26.14], [-3.75, 1.97, 26.37], [-2.74, 0.05, 26.55], [-8.64, -1.84, 27.11], [-5.54, 0.86, 7.45], [-5.31, 5.8, 8.39], [-6.37, 3.84, 8.37], [-3.9, -2.55, 8.58], [-5.04, -4.41, 8.77], [-9.37, 0.34, 9.43], [-1.63, -0.72, 9.62], [-2.38, -2.7, 10.07], [-6.47, 2.04, 10.27], [-3.79, -4.22, 10.6], [-7.94, 0.57, 10.82], [-3.41, -1.39, 11.34], [-6.02, 4.21, 11.54], [-5.36, 2.32, 12.2], [-6.4, 0.32, 12.35], [-9.06, 0.79, 12.6], [-4.93, -1.22, 12.7], [-4.28, -3.14, 13.38], [-6.88, 2.49, 13.57], [-7.53, 0.53, 14.18], [-1.31, -1.45, 14.33], [-3.8, -0.96, 14.58], [-2.76, -2.95, 14.73], [-8.61, 1.84, 15.34], [-6.02, 0.73, 15.53], [-5.37, 5.52, 16.18], [-6.43, 3.54, 16.32], [-3.88, -2.72, 16.56], [-4.94, -4.7, 16.7], [-9.48, 0.09, 17.34], [-1.7, -1.02, 17.54], [-2.35, -2.97, 18.15], [-6.51, 1.78, 18.29], [-3.81, -4.47, 18.55], [-7.97, 0.28, 18.7], [-3.43, -1.67, 19.31], [-6.03, 3.96, 19.5], [-5.39, 2.02, 20.15], [-6.44, 0.03, 20.28], [-9.09, 0.51, 20.53], [-4.95, -1.47, 20.67], [-4.3, -3.42, 21.31], [-6.91, 2.21, 21.5], [-7.56, 0.27, 22.14], [-6.51, 5.01, 22.27], [-3.83, -1.24, 22.52], [-2.79, -3.22, 22.64], [-8.67, 1.6, 23.23], [-6.14, 0.42, 23.62], [-5.36, 5.24, 24.1], [-6.43, 3.28, 24.23], [-3.86, -2.97, 24.53], [-4.98, -4.98, 24.66], [-4.16, -0.23, 25.21], [-1.45, -1.38, 25.71], [-7.62, 3.41, 26.0], [-6.53, 1.66, 26.31], [-3.83, -4.75, 26.41], [-7.99, 0.03, 26.58], [-3.11, -1.99, 27.44], [-4.54, 1.91, 52.95], [-6.15, 2.99, 52.45], [-1.96, 1.41, 52.47], [-8.03, -2.78, 52.33], [-2.16, -0.62, 52.13], [-3.25, 2.39, 52.1], [-2.6, -2.64, 51.88], [-4.55, 5.33, 51.81], [-6.29, -2.23, 51.26], [-5.47, -5.05, 51.28], [-6.9, 0.92, 50.67], [-3.55, 2.15, 50.47], [-3.21, -2.93, 50.38], [-4.23, 0.16, 50.14], [-3.73, -4.49, 50.31], [-4.48, -1.94, 50.13], [-5.31, 3.03, 49.6], [-4.33, 5.31, 49.57], [-7.23, 4.02, 49.26], [-0.88, -0.41, 48.99], [-7.06, -2.25, 48.86], [-7.73, 0.29, 48.66], [-2.03, 2.42, 48.54], [-8.29, -1.23, 48.53], [-2.62, 0.41, 48.19], [-4.28, -4.84, 48.15], [-6.03, 0.9, 47.6], [-5.37, -2.01, 47.64], [-7.17, 3.71, 47.11], [-8.79, -1.54, 47.0], [-3.14, 0.15, 46.67], [-4.21, 3.21, 46.63], [-3.72, -1.37, 46.53], [-4.36, 1.16, 46.3], [-5.36, 5.97, 46.11], [-4.32, -5.22, 45.99], [-1.91, 0.36, 45.62], [-6.07, -4.1, 45.49], [-7.07, 0.72, 45.3], [-7.72, 3.26, 45.07], [-7.23, -1.33, 44.97], [-8.29, 1.74, 44.93], [-2.64, 3.42, 44.6], [-4.27, -1.81, 44.49], [-6.01, 3.9, 44.02], [-5.41, 0.97, 43.98], [-1.97, -0.04, 43.51], [-8.79, 1.45, 43.41], [-3.14, 3.14, 43.07], [-9.41, -0.53, 43.03], [-3.72, 1.62, 42.93], [-4.36, 4.16, 42.7], [-5.36, -4.51, 42.51], [-4.32, -2.22, 42.39], [-7.1, -3.38, 42.02], [-6.07, -1.1, 41.89], [-7.07, 3.72, 41.7], [-2.52, -0.49, 41.47], [-7.23, 1.67, 41.38], [-3.1, -2.01, 41.34], [-7.83, -0.32, 41.0], [-4.27, 1.18, 40.89], [-0.82, 0.15, 40.42], [-5.41, 3.97, 40.39], [-7.17, -3.78, 39.92], [-3.6, -2.3, 39.81], [-8.33, -0.6, 39.47], [-4.21, -4.28, 39.43], [-3.72, 4.62, 39.33], [-9.55, 0.41, 39.1], [-5.36, -1.51, 38.91], [-4.32, 0.77, 38.79], [-7.1, -0.39, 38.42], [-6.07, 1.89, 38.29], [-1.88, -0.03, 38.1], [-2.52, 2.51, 37.87], [-2.04, -2.08, 37.78], [-3.1, 0.99, 37.74], [-7.83, 2.67, 37.4], [-4.27, 4.17, 37.29], [-6.01, -3.59, 36.82], [-0.22, 0.22, 36.79], [-7.17, -0.79, 36.32], [-3.6, 0.7, 36.21], [-8.33, 2.39, 35.87], [-4.21, -1.28, 35.83], [-8.91, 0.87, 35.73], [-4.36, -3.33, 35.51], [-5.36, 1.48, 35.31], [-4.32, 3.77, 35.2], [-7.1, 2.6, 34.82], [-6.07, 4.88, 34.69], [-7.07, -3.77, 34.51], [-7.72, -1.24, 34.27], [-2.04, 0.92, 34.18], [-3.1, 3.98, 34.14], [-2.64, -1.07, 33.81], [-9.46, 0.43, 33.69], [-6.11, -0.6, 33.09], [-5.38, -3.57, 33.24], [-7.2, 2.18, 32.69], [-3.61, 3.71, 32.63], [-3.17, -1.38, 32.31], [-4.23, 1.71, 32.23], [-3.71, -2.91, 32.19], [-4.38, -0.36, 31.91], [-5.36, 4.52, 31.81], [-9.23, -0.2, 31.29], [-1.94, -1.2, 31.25], [-5.79, -5.79, 31.13], [-6.8, -0.61, 30.3], [-7.78, 1.86, 30.6], [-7.03, -2.59, 31.02], [-8.13, 0.3, 30.18], [-2.3, 2.02, 30.68], [-4.53, -3.47, 30.14], [-5.99, 2.49, 29.84], [-4.93, -0.19, 29.39], [-2.49, -1.77, 29.34], [-8.62, 0.36, 28.62], [-2.86, 2.19, 29.14], [-5.28, 4.92, 28.19], [-3.09, 0.65, 28.56], [-4.18, 3.11, 29.26], [-5.29, -5.22, 28.23], [-6.96, -3.76, 28.2]], "largest_force_eV_per_A": 0.077}, "notes_on_the_results": {"warnings": ["HfZrO₄'s bare levels, and so the dipole, are those of its partly filled plane, and may be far from a real surface's. So may the line-up, where the crystals hardly bond.", "The joined cell has rearranged, moving an atom of O in Ag₄SiO₄ by 1.3 Å, and another search could end elsewhere.", "The crystals have begun to react or mix, and the values include that. These atoms have lost at least half of their shortest bonds to their own crystal, and are bonded to the other: 1 Ag of Ag₄SiO₄ (from O to O).", "The calculated cell of Ag₄SiO₄ differs in shape from its measured one by over 5%, so the fit and the strains may not be the real crystal's."]}, "run_times": ["structure search with the learned potential PET-MAD and D3 (246 atoms): 730 s on 16 vCPUs (AMD EPYC).", "r²SCAN+rVV10 potentials and edges of a bulk crystal in our DFT code, 2 runs (12 to 18 atoms): 6 to 8 s each on 16 vCPUs (AMD EPYC).", "HSE06 band edges of a bulk crystal in our DFT code, 2 runs (12 to 18 atoms): 9 to 10 s each on 16 vCPUs (AMD EPYC).", "r²SCAN+rVV10 relaxation of a slab in our DFT code, 5 runs (120 to 246 atoms): 82 to 1,686 s each on 16 vCPUs (AMD EPYC).", "r²SCAN+rVV10 single point of a slab in our DFT code, 2 runs (246 atoms): 318 to 335 s each on 60 vCPUs (AMD EPYC).", "r²SCAN+rVV10 single point of a slab in our DFT code, 3 runs (120 to 126 atoms): 190 to 215 s each on 16 vCPUs (AMD EPYC)."]}